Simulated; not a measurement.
{"formula": "Bi3CmS6", "space_group": "P2_1/m", "property": "orbital make-up of the electronic states", "method": {"name": "r²SCAN+rVV10, with Löwdin's projections of the states", "program": "our DFT code", "known_error": "In our tests on 61 crystals, our DFT code and VASP agreed within 0.05 eV on a centre and 1 point on a share nine times in ten, but another choice of orbitals often changes a share by 10 to 60% of itself, and typically moves a centre by 0.1 eV, or by 0.3 for an early metal's d and 0.7 for a metal's p."}, "notes": ["Our DFT code projects the states on free atoms' orbitals, made orthogonal by Löwdin's method, and our own script averages over energy, so counts and shares are approximate.", "A shell's centre is the mean energy of the middle 80% of its filled states, over all its element's atoms, and its marks are the means around their 10% and 90% points. Its count includes its share of the bonds, so a formally empty shell has one too.", "Energies are from the valence-band top, and states are counted down to −12 eV, or −17 for Bi 6s, Bi 6p, Cm 6d and S 3p. A shell may have gaps between its marks, so its centre is a mean and needn't be a level. Weight in a distant band can pull a mark far out, and the centre too.", "In reality the 5f states of Cm are much changed by spin–orbit coupling and by correlation, which are left out, so their figures are only a rough guide.", "The shares of the highest filled and the lowest empty state are means over any states that are degenerate with them. Those within 0.3 eV can differ, since a flatter band nearby can outweigh that state.", "The rest of the states lies in shells that aren't named, such as most elements' outer s, or in no orbital, as between the atoms. Most metals' empty p shells aren't projected on, so their neighbours' counts and shares take in part of that weight.", "The d shell of Cm is wide enough to take in part of the neighbours' states, so its weight in the filled states can be too high.", "These states are calculated without spin–orbit coupling, which would split Bi 6p.", "The remaining notes are on the crystal's structure and ground state.", "Nearly all the compounds of Cm from which the hull is built are copies of like elements' compounds, so a missing competing phase is likelier than usual.", "Without spin–orbit coupling, the gap in r²SCAN+rVV10 of a compound of Pb, Bi or Po can be far wider than the real one, as it is in PbTe and Bi₂Te₃.", "With spin–orbit coupling a gap in r²SCAN+rVV10 is usually too narrow, so it needn't be nearer the real one than the gap without.", "r²SCAN+rVV10 can choose the wrong magnetic order, or give one to a crystal that really has none."], "caution": "The crystal's structure or ground state is in some doubt; see the notes after the results.", "structure": {"cell": {"a": 11.445, "b": 3.971, "c": 11.586, "beta": 105.66}, "sites": [["Bi", "2e", 0.0719, 0.25, 0.1659], ["Bi", "2e", 0.3454, 0.25, 0.9096], ["Bi", "2e", 0.8084, 0.25, 0.5152], ["Cm", "2e", 0.4614, 0.25, 0.313], ["S", "2e", 0.0308, 0.25, 0.3827], ["S", "2e", 0.0874, 0.25, 0.9099], ["S", "2e", 0.3927, 0.25, 0.5391], ["S", "2e", 0.5694, 0.25, 0.8842], ["S", "2e", 0.6938, 0.25, 0.2469], ["S", "2e", 0.7356, 0.25, 0.7135]], "relaxed_in": "r²SCAN+rVV10", "starting_structure": "a guess, made by putting other elements into another crystal's structure, with its cell estimated from like compounds, by learned potentials and a fit to DFT's volumes"}, "values": {"filled_shells": {"Bi 6s": {"electrons_per_atom": 1.9, "centre_eV": -10.08, "lower_mark_eV": -13.8, "upper_mark_eV": -3.0}, "Bi 6p": {"electrons_per_atom": 2.2, "centre_eV": null, "lower_mark_eV": null, "upper_mark_eV": -1.8}, "Cm 6d": {"electrons_per_atom": 1.9, "centre_eV": null, "lower_mark_eV": null, "upper_mark_eV": -1.1}, "Cm 5f": {"electrons_per_atom": 7.1, "centre_eV": -2.64, "lower_mark_eV": -3.0, "upper_mark_eV": -1.9}, "S 3p": {"electrons_per_atom": 4.7, "centre_eV": -2.37, "lower_mark_eV": -4.8, "upper_mark_eV": -0.8}}, "shares_within_0.3_eV_of_the_valence_band_top_percent": {"S 3p": 80, "Bi 6s": 9, "Bi 6p": 5, "Cm 5f": 2, "Cm 6d": 1, "the rest": 3}, "shares_within_0.3_eV_of_the_conduction_band_bottom_percent": {"Bi 6p": 65, "S 3p": 12, "Cm 6d": 3, "Cm 5f": 2, "Bi 6s": 1, "the rest": 17}, "shares_of_the_highest_filled_state_percent": {"S 3p": 85, "Bi 6s": 7, "Bi 6p": 4, "Cm 5f": 2, "the rest": 2}, "shares_of_the_lowest_empty_state_percent": {"Bi 6p": 67, "S 3p": 8, "Cm 6d": 2, "Cm 5f": 1, "the rest": 21}}, "ground_state": {"method": "r²SCAN+rVV10", "program": "our DFT code", "energy_above_hull_meV_per_atom": 10, "magnetic_order": "antiferromagnetic"}, "notes_on_the_results": {"notes": ["Part of Bi 6p lies far down, among the s bands, which pull its lower mark down to −12.2 eV, and can pull its centre too, which comes out at −4.43 eV, so neither is given as a value.", "Part of Cm 6d lies far down, among the s bands, which pull its lower mark down to −12.4 eV, and can pull its centre too, which comes out at −4.22 eV, so neither is given as a value.", "The remaining notes are on the crystal's structure and ground state.", "The ground state's band edges weren't searched for again with spin–orbit coupling, so its gap with that may be too wide."]}, "run_times": {"this_property": ["Our DFT code, r²SCAN+rVV10 single point with density of states (40 atoms, 36 k-points, 175-point k-mesh for the density of states, spin-polarised): 11 min on 16 vCPUs (Intel Xeon)."]}}